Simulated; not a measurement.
{"formula": "NaFe2Mo3O12", "space_group": "P-1", "property": "effective masses", "method": {"name": "r²SCAN+U without spin–orbit coupling or phonons, as the bare bands' conductivity masses, averaged over each edge's carriers at 300 K", "program": "The DFT code and BoltzTraP2 26.3.1"}, "notes": ["A carrier's mass is the harmonic mean over directions.", "The distance to the next band is the least at one k-point, among the states within 0.1 eV of the edge.", "The moments are held in their order, which a real crystal may have lost at 300 K. Another order, even of nearly the same energy, can halve or double a heavy mass.", "Values are capped at 50 mₑ. A heavier mass is only rough, and the interpolation's noise can make it far too light.", "These masses can depend strongly on the U, and with the same U two codes differed by a quarter in one of our tests. Real carriers in such a crystal may hop as small polarons, which are left out.", "The remaining notes are on the crystal's structure and ground state.", "In our tests on oxides, the gap in r²SCAN with a U missed measured ones by 0.5 eV on average, and was about as often too wide as too narrow.", "r²SCAN+U can choose the wrong magnetic order, or give one to a crystal that really has none."], "caution": "Some of these results are doubtful; see the notes after them.", "structure": {"cell": {"a": 6.828, "b": 6.884, "c": 11.704, "alpha": 77.03, "beta": 76.6, "gamma": 88.94}, "sites": [["Na", "2i", 0.1849, 0.11, 0.3705], ["Fe", "2i", 0.3088, 0.7947, 0.9069], ["Fe", "2i", 0.3198, 0.1873, 0.6889], ["Mo", "2i", 0.2041, 0.7052, 0.2422], ["Mo", "2i", 0.2492, 0.255, 0.9998], ["Mo", "2i", 0.3451, 0.7473, 0.6035], ["O", "2i", 0.0074, 0.7504, 0.9289], ["O", "2i", 0.0191, 0.1659, 0.7137], ["O", "2i", 0.1499, 0.842, 0.5385], ["O", "2i", 0.1723, 0.4505, 0.2922], ["O", "2i", 0.2835, 0.7612, 0.0797], ["O", "2i", 0.2768, 0.0962, 0.895], ["O", "2i", 0.3054, 0.4914, 0.66], ["O", "2i", 0.3297, 0.4993, 0.9196], ["O", "2i", 0.3505, 0.8638, 0.7305], ["O", "2i", 0.3871, 0.7959, 0.3035], ["O", "2i", 0.3862, 0.1755, 0.1122], ["O", "2i", 0.4184, 0.2024, 0.5012]], "relaxed_in": "r²SCAN+U (U = 2.5 eV on Fe and 2.7 eV on Mo)", "starting_structure": "a measured one from the Crystallography Open Database"}, "values": {"electron_mass_mₑ": 12, "electron_masses_by_direction_mₑ": {"at 9° from a": 6.4, "at 8° from b": 9.9, "normal to the ab plane": "over 50"}, "electron_density_of_states_mass_mₑ": 7.6, "effective_density_of_conduction_states_at_300_K_per_cm3": 5.3e+20, "distance_to_the_next_conduction_band_of_its_spin_eV": 0.0, "hole_mass_mₑ": "over 50", "hole_masses_by_direction_mₑ": {"along b": 35, "at 2° from a": "over 50", "normal to the ab plane": "over 50"}, "hole_density_of_states_mass_mₑ": 11, "effective_density_of_valence_states_at_300_K_per_cm3": 9.8e+20, "distance_to_the_next_valence_band_of_its_spin_eV": 0.03}, "ground_state": {"method": "r²SCAN+U", "program": "dft", "energy_above_hull_meV_per_atom": 9, "magnetic_order": "antiferromagnetic"}, "notes_on_the_results": {"notes": ["Electrons: 6.42 mₑ at 9° from a, 9.94 at 8° from b and over 15000 normal to the ab plane, with a harmonic mean of 11.7. Their density-of-states mass, with all bands and valleys, is 7.65 mₑ. Two bands of one spin meet at the edge, to within 5 meV.", "Holes: 34.8 mₑ along b, 130 at 2° from a and over 100000 normal to the ab plane, with a harmonic mean of 82. Their density-of-states mass, with all bands and valleys, is 11.5 mₑ. At the edge's own wavevector, the next band of its spin lies 0.05 eV lower. Among the states within 0.1 eV of the edge, that vertical distance falls to about 0.03 eV.", "The gap of these bands, 0.54 eV, is well under HSE06's, 0.96, but HSE06 can overstate the gaps of such compounds, so either may be the nearer.", "The real crystal may be a metal, without these band edges.", "The magnetic cell is twice as large as the crystal's primitive cell. That folds the bands, so the next band can be the same one, brought from another wavevector."], "on_the_method": {"known_error": "We have no test on magnets or on bands as narrow as its electrons' and holes', whose masses depend strongly on the functional and the U, and whose real carriers often hop as small polarons."}}, "run_times": {"this_property": ["r²SCAN+U single point with band energies, 7 runs (72 atoms, 48 k-points, spin-polarised): from 69 s (bands at 2 k-points) to 8.6 min (bands at 160 k-points) on 16 vCPUs (AMD EPYC), summing to 36 min.", "BoltzTraP2, band interpolation and Boltzmann transport (72 atoms, 16 bands, 83 irreducible k-points): 3 s on 4 vCPUs (Intel Xeon).", "Together these used 9.6 vCPU-hours."]}}